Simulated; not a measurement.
{"formula": "YNi2P2", "space_group": "I4/mmm", "property": "surface energy and work function", "of": {"face": "(1 0 1)", "termination": "P, with Ni at 0.45 Å beneath it as cut"}, "method": {"name": "r²SCAN on a slab", "program": "dft", "known_error": "In our r²SCAN tests, work functions were 0.2 eV too low on average and up to 0.7 (37 faces of 16 crystals), and five elements' mean surface energies within 21% of measurement; compounds' are untested."}, "notes": ["The slab has no spin, so any moment that Ni would take up at the face is left out.", "The surface stress is rough: in our test on one face of a metal, it went from 0.8 to 1.9 N/m with the mesh and the thickness.", "The slab is bare and stoichiometric. A learned potential (PET-OMat) chose its cut and starting positions, from which r²SCAN relaxed it. A reconstruction may have been missed, and no other thickness was tried."], "values": {"surface_energy_J_per_m2": 1.45, "work_function_eV": 4.92, "tensile_surface_stress_averaged_over_directions_N_per_m": 1.4, "outer_atoms_move_out_from_slab_middle_A": {"P": -0.04}}, "structure": {"cell": {"a": 3.864, "c": 9.327}, "sites": [["Y", "2a", 0, 0, 0], ["Ni", "4d", 0, 0.5, 0.25], ["P", "4e", 0, 0, 0.3757]], "relaxed_in": "r²SCAN", "starting_structure": "a calculated one from the Materials Project", "slab": {"atoms": 20, "thickness_A": 14.3, "surface_cell": {"a": 3.86, "b": 5.4, "gamma": 110.9}}}, "ground_state": {"method": "r²SCAN", "program": "dft", "energy_above_hull_meV_per_atom": 0, "magnetic_order": "none"}, "notes_on_the_results": {"notes": ["The cut breaks 20.5 Y–P (2.97 Å), 10.3 Ni–Ni (2.73 Å), 10.3 Ni–P (2.26 Å), 10.3 Y–Ni (3.03 Å) and 5.1 P–P (2.32 Å) bonds per nm², for the two new faces together."]}, "run_times": {"this_property": ["The learned potential PET-OMat, first guess at the structure, which DFT may not use (5 atoms): 8 s on 4 vCPUs (AMD EPYC).", "The learned potential PET-OMat, screening and relaxations of candidate slabs, 3 runs (at most 112 atoms): from 29 s (1 face) to 2.4 min (12 faces) on 16 vCPUs, summing to 3.5 min.", "r²SCAN relaxation in a fixed cell, 3 runs (cell with vacuum): from 31 s (20 atoms, 100 k-points, 4 steps) to 42 s (30 atoms, 50 k-points, 5 steps) on 16 vCPUs (AMD EPYC), summing to 1.9 min.", "r²SCAN single point, 4 runs: from 16 s (10 atoms, 1,372 k-points) to 63 s (30 atoms, 112 k-points, cell with vacuum) on 16 vCPUs (AMD EPYC), summing to 2.2 min.", "r²SCAN single point, 2 runs (5 atoms): 36 s (3,724 k-points) and 90 s (3,024 k-points) on 4 vCPUs (AMD EPYC).", "Together these used 2.1 vCPU-hours.", "These runs were for 3 cuts of its faces together."]}}